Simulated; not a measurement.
{"formula": "Sr2IrSbN", "space_group": "P4/mmm", "property": "Mössbauer parameters", "of": {"nucleus": "121Sb"}, "method": {"name": "r²SCAN+rVV10", "program": "dft", "known_error": "In our tests its isomer shifts missed 16 measured ones by 0.5 mm/s on average, and its quadrupole couplings missed 83 measured ones of various elements, three of them Sb's, by 10% in the median."}, "notes": ["The parameters are for atoms at rest. Velocities are for the γ ray of 37.13 keV. The coupling is eQVzz, for the ground level's tabulated quadrupole moment Q of −543 mb (Stone, IAEA, INDC(NDS)-0833, 2021).", "The isomer shift is against InSb, from the density at the nucleus by a straight line that is fitted to the measured shifts of 16 sites. In our tests that line put InSb itself at +0.47 mm/s, and not at zero. How well it ranks similar crystals hasn't been tested.", "Spin–orbit coupling is left out, which can move the gradients at and beside Ir and Sb. In our tests it moved some heavy elements' by next to nothing, and Bi's in Bi₂Se₃ by over half."], "structure": {"cell": {"a": 5.707, "c": 3.702}, "sites": [["Sr", "2e", 0, 0.5, 0.5], ["Ir", "1a", 0, 0, 0], ["Sb", "1c", 0.5, 0.5, 0], ["N", "1b", 0, 0, 0.5]], "relaxed_in": "r²SCAN+rVV10", "starting_structure": "a calculated one from the Alexandria database"}, "values": {"sites": {"Sb": {"isomer_shift_mm_per_s": -0.07, "quadrupole_coupling_mm_per_s": -15.2, "Vzz_1e21_V_per_m2": 34.7, "asymmetry": 0, "Vzz_axis": "along c (towards a neighbouring Sb)"}}}, "ground_state": {"method": "r²SCAN+rVV10", "program": "dft", "energy_above_hull_meV_per_atom": 76, "magnetic_order": "none"}, "notes_on_the_results": {"notes": ["By Löwdin's projections, Sb's valence shell holds 1.51 s and 3.70 p electrons, of which the p orbital along the axis of Vzz holds 1.00 electrons, and the two across it 1.35 each on average. These counts move charge from anions to cations, so they compare only between sites with like neighbours, and to about 0.03 electron. In our tests such counts followed large changes of a gradient, but not always those of about 10%. In a few test crystals an s electron was worth about −19 mm/s of shift, and a p electron +1."]}, "run_times": {"this_property": ["r²SCAN+rVV10 single point with electric field gradients (5 atoms, 3,200 k-points): 9 s on 16 vCPUs (Intel Xeon).", "r²SCAN+rVV10 single point with electric field gradients (5 atoms, 1,536 k-points): 36 s on 4 vCPUs (Intel Xeon).", "r²SCAN+rVV10 single point (5 atoms, 720 k-points): 21 s on 4 vCPUs (Intel Xeon).", "Together these used 6.2 vCPU-minutes."]}}